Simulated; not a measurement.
{"what": "The passage of one Mn atom through monolayer 1T-ZrS₂ with no defect.", "series": ["Metals through monolayer 1T-ZrS₂ with no defect (the metal changes)", "Mn through openings in monolayer 1T-ZrS₂ (the opening changes)", "Mn through sheets with no defect (the sheet changes)"], "method": "Plane-wave PAW DFT in our DFT code, with a smooth cutoff about 480 eV, Gaussian smearing of 0.01 eV, a dipole correction and a search for lower electronic states at each minimum and top. Structures, and every value that names no other method, are from r²SCAN+rVV10 on Γ alone, at its own lattice constant. The values of HSE06+rVV10, rev-vdW-DF2, RPBE are single points at those structures, and not their own minima or saddles. HSE06's rVV10 has our DFT code's own fitted damping. RPBE has no dispersion. Each value under energies includes the change that r²SCAN+rVV10 gave on a Γ-centred 3×3 k-mesh. The periodic cell is neutral, with one guest, and the sheet free-standing, with no substrate, metal film or field. Energies are static, with no zero-point or thermal terms, and with collinear spin and no spin–orbit coupling.", "search": "The learned potential PET-MAD-S 1.6 proposed the structures: it dropped the atom on up to ten spots of each face (or of one, where they're alike) and put it at 16 random places in the sheet, all within 2.4 Å of the cell's middle, and relaxed 14 ways through, of which 2 had their minima relaxed in DFT. The minima and tops given here were then relaxed in r²SCAN+rVV10, with every atom free and the cell fixed, the tops by a climbing elastic band. The atom was also dropped on any of the usual sites that those lacked in r²SCAN+rVV10 itself. The path is the lowest over all those hops, which may be joined through copies by symmetry. Hops that looked far lower than the highest weren't climbed. No path was tried on which the atom stays behind in place of one of the sheet's, so a lower route may exist. The landings and the path were chosen on the coarser k-mesh. In choosing the deepest minimum, one more within 0.15 eV of the lowest was also compared on the finer one.", "lab_check": "The barriers are unchecked, as we found no measured one for a metal's passage through a known opening. Against related measurements, mostly on supported sheets or bulk crystals, r²SCAN+rVV10 missed two of our marks. Taking a top under the free atom's energy plus 0.3 eV as passable, it gave 4 of 5 reported outcomes (3 of them inferred with DFT's help), but not the only one that was blocked, Au at bilayer silica. For K on graphene it gave a binding 46% (0.46 eV) stronger, and a height just over 7% lower, than those on graphite, against marks of 25% and 7%. It met our marks on 6 bond lengths in graphene's holes (1.2% off on average; 4 are EXAFS fits of N-doped carbon powders) and on adatoms' sites and magnetism (5 of 6 right, but not Co's site).", "known_errors": "The search can miss a lower path or minimum. A second one, with other random starts and twice the effort, moved 5 of 58 random cases' barriers by over 0.1 eV: one down by 0.4 eV (53%), and four up by 8 to 14%. Another learned potential led DFT to a barrier over 0.1 eV lower in 2 of 27 (by 4 to 5%), and to such a deeper minimum in 1 of 28 (by 7% of its binding). Cells about twice as large moved 10 barriers by 0.05 eV on average (1.5% of their mean, but 45% of the smallest), and their binding energies by up to 7%, though the cases that depend most on the k-mesh weren't among them. In 4 cases VASP, on the same structures, differed by up to 0.02 eV in the barrier (at most 8%) and up to 0.13 eV in the binding energy (29% of that one).", "definitions": "A minimum counts if the guest has pulled none of the sheet's atoms from its place, or else only where no other was found. A landing is the lowest such one that an atom dropped from that side relaxed into, which can lie within the sheet, or at which the proposed paths stopped at over 1.9 Å from the middle on that side, if the way from there has the same top. A barrier is the path's top over that landing, so it leaves out the energy to get away again afterwards. The binding energy is the free atom's and the empty sheet's, less that of the deepest minimum that counts, which needn't lie on the path. A height is over the sheet's middle plane, as that lies about the atom. The solid metal is Mn started in its antiferromagnetic γ form, which in r²SCAN+rVV10 slides to bcc.", "doubts": ["Some of these results are doubtful; see the notes after them."], "empty_sheet": {"cell": "Zr16S32", "unstrained_lattice_constant_A": 3.678, "faces_are_alike": true, "widest_straight_channel_radius_to_the_nuclei_A": 1.21, "cell_moment_muB": {"r²SCAN+rVV10": 0.0, "HSE06+rVV10": 0.0, "rev-vdW-DF2": 0.0, "RPBE": 0.0}, "highest_filled_and_lowest_empty_level_from_the_upper_vacuum_eV": {"r²SCAN+rVV10": [-6.78, -5.27], "HSE06+rVV10": [-7.12, -5.12]}}, "free_atom_moment_muB": {"r²SCAN+rVV10": 5.0, "HSE06+rVV10": 5.0, "rev-vdW-DF2": 5.0, "RPBE": 5.0}, "energies": {"barrier_from_above_eV": {"r²SCAN+rVV10": 2.89, "HSE06+rVV10": 2.98, "rev-vdW-DF2": 2.55, "RPBE": 2.52}, "binding_energy_eV": {"r²SCAN+rVV10": 2.81, "HSE06+rVV10": 2.33, "rev-vdW-DF2": 2.95, "RPBE": 2.48}, "top_over_the_free_atom_eV": {"r²SCAN+rVV10": 0.09, "HSE06+rVV10": 0.65, "rev-vdW-DF2": -0.4, "RPBE": 0.04}, "deepest_minimum_over_the_solid_metal_eV": {"r²SCAN+rVV10": 0.65}, "top_over_the_solid_metal_eV": {"r²SCAN+rVV10": 3.54}}, "agreement": {"barrier_from_above": "The 4 functionals span 0.46 eV (16% of r²SCAN+rVV10's value), and agree on the sign.", "binding_energy": "The 4 functionals span 0.62 eV (22% of r²SCAN+rVV10's value), and agree on the sign.", "top_over_the_free_atom": "The 4 functionals span 1.05 eV, and differ in sign."}, "rates": {"about": "log₁₀ of the passages a second of an atom at the upper landing, by Arrhenius's law with an assumed, and not calculated, attempt frequency of 10¹³ per second. It leaves out getting away on the far side, and the atom's leaving by easier ways.", "at_100_C": {"r²SCAN+rVV10": -26.0, "HSE06+rVV10": -27.2, "rev-vdW-DF2": -21.4, "RPBE": -21.0, "spread_in_decades": 6.2}, "at_400_C": {"r²SCAN+rVV10": -8.6, "HSE06+rVV10": -9.3, "rev-vdW-DF2": -6.1, "RPBE": -5.9, "spread_in_decades": 3.4}}, "landing_from_above": {"height_A": 2.26, "nearest_neighbours_A": {"S": [2.27, 2.29, 2.29], "Zr": [3.11, 3.11, 3.3]}, "guest_hirshfeld_moment_muB": 4.04, "guest_bader_charge_e": 1.05, "largest_move_of_a_sheet_atom_A": 0.19, "cell_moment_muB": {"r²SCAN+rVV10": 3.0, "HSE06+rVV10": 3.0, "rev-vdW-DF2": 3.0, "RPBE": 3.0}, "highest_filled_and_lowest_empty_level_from_the_upper_vacuum_eV": {"r²SCAN+rVV10": [-5.22, -4.98], "HSE06+rVV10": [-5.31, -4.78]}}, "top_of_the_path": {"height_A": 0.0, "nearest_neighbours_A": {"S": [2.31, 2.31], "Zr": [2.6, 2.6, 3.19, 3.19]}, "guest_hirshfeld_moment_muB": 3.58, "guest_bader_charge_e": 0.78, "sheet_bonds_opened": ["S–Zr from 2.57 to 4.17 Å", "S–Zr from 2.57 to 4.17 Å"], "largest_move_of_a_sheet_atom_A": 1.1, "cell_moment_muB": {"r²SCAN+rVV10": 3.0, "HSE06+rVV10": 3.0, "rev-vdW-DF2": 3.0, "RPBE": 3.0}, "highest_filled_and_lowest_empty_level_from_the_upper_vacuum_eV": {"r²SCAN+rVV10": [-5.43, -5.22], "HSE06+rVV10": [-5.56, -5.07]}, "energy_of_bending_the_sheet_alone_eV": 3.16}, "path": {"about": "From above to below, in r²SCAN+rVV10, without the finer mesh. Energies count from the landing from above, and the images' include the smearing's entropy.", "steps": [{"minimum_eV": 0.0, "height_A": 2.26, "nearest_neighbours_A": {"S": [2.27, 2.29, 2.29], "Zr": [3.11, 3.11, 3.3]}}, {"hop": "climbed", "top_eV": 2.78, "images_height_A": [2.26, 1.85, 1.26, 0.86, 0.0, -0.8, -1.22, -1.78, -2.26], "images_eV": [0.0, 0.37, 0.98, 1.99, 2.78, 2.06, 1.09, 0.44, 0.0], "images_cell_moment_muB": [3.0, 3.0, 3.0, 3.0, 3.0, 3.0, 3.0, 3.0, 3.0]}, {"minimum_eV": 0.0, "height_A": -2.26, "nearest_neighbours_A": {"S": [2.27, 2.29, 2.29], "Zr": [3.11, 3.11, 3.3]}}]}, "structures": {"about": "Cartesian positions in Å, from r²SCAN+rVV10, of the guest and of 24 of the sheet's atoms about its way.", "cell": [[14.714, 0.0, 0.0], [-7.357, 12.742, 0.0], [0.0, 0.0, 17.0]], "empty": ["Zr -0.92 1.59 0.00", "S 0.92 0.53 1.44", "S -0.92 -0.53 -1.44", "S -0.92 3.72 1.44", "S -2.76 2.65 -1.44", "Zr 0.92 -1.59 0.00", "S 2.76 -2.65 1.44", "S 0.92 -3.72 -1.44", "Zr 2.76 1.59 0.00", "S 4.60 0.53 1.44", "S 2.76 -0.53 -1.44", "Zr 0.92 4.78 0.00", "S 2.76 3.72 1.44", "S 0.92 2.65 -1.44", "Zr 4.60 -1.59 0.00", "S 4.60 2.65 -1.44", "S -4.60 -2.65 1.44", "Zr -4.60 1.59 0.00", "S -2.76 0.53 1.44", "S -4.60 -0.53 -1.44", "Zr -0.92 -4.78 0.00", "Zr -2.76 -1.59 0.00", "S -0.92 -2.65 1.44", "S -2.76 -3.72 -1.44"], "landing_from_above": ["Mn -0.92 -0.58 2.24", "Zr -0.92 1.67 -0.17", "S 0.91 0.57 1.49", "S -0.92 -0.55 -1.47", "S -0.92 3.67 1.41", "S -2.80 2.65 -1.46", "Zr 0.94 -1.60 -0.04", "S 2.74 -2.65 1.45", "S 0.93 -3.74 -1.47", "Zr 2.81 1.59 0.00", "S 4.58 0.52 1.47", "S 2.78 -0.53 -1.45", "Zr 0.94 4.81 0.03", "S 2.75 3.71 1.45", "S 0.96 2.65 -1.46", "Zr 4.60 -1.60 -0.01", "S 4.62 2.64 -1.42", "S -4.58 -2.65 1.44", "Zr -4.65 1.59 0.00", "S -2.75 0.57 1.48", "S -4.62 -0.53 -1.46", "Zr -0.92 -4.77 -0.02", "Zr -2.77 -1.60 -0.04", "S -0.92 -2.73 1.50", "S -2.77 -3.74 -1.48"], "top_of_the_path": ["Mn 0.00 0.00 0.00", "Zr -1.32 2.04 -0.92", "S 1.11 0.33 2.00", "S -1.11 -0.33 -2.00", "S -1.05 3.57 1.08", "S -3.27 2.97 -1.97", "Zr 1.32 -2.04 0.92", "S 3.26 -2.97 1.98", "S 1.05 -3.57 -1.08", "Zr 2.77 1.49 0.51", "S 4.76 0.47 1.71", "S 2.57 -0.69 -0.87", "Zr 0.91 4.74 -0.03", "S 2.67 3.81 1.58", "S 1.12 2.47 -1.34", "Zr 4.71 -1.66 0.22", "S 4.50 2.56 -1.19", "S -4.50 -2.56 1.19", "Zr -4.71 1.66 -0.22", "S -2.56 0.69 0.87", "S -4.76 -0.47 -1.71", "Zr -0.91 -4.74 0.03", "Zr -2.77 -1.49 -0.51", "S -1.12 -2.47 1.34", "S -2.67 -3.81 -1.58"]}, "notes_on_the_results": {"doubts": ["The finer k-mesh moved r²SCAN+rVV10's binding energy from 3.10 to 2.81 eV, so it probably depends on the cell's size too."]}, "run_times": ["relaxation with r²SCAN+rVV10 in our DFT code (3 atoms): 7 s on 8 vCPUs (AMD EPYC).", "starting structures, relaxed by the learned potential PET-MAD-S 1.6 (48 atoms): 31 s on 4 vCPUs (AMD EPYC).", "r²SCAN+rVV10 relaxations in our DFT code, with searches for lower electronic states, 10 runs (48 to 49 atoms): 28 to 296 s each on 16 vCPUs (AMD EPYC).", "a search for resting places and paths, by the learned potential PET-MAD-S 1.6 (49 atoms): 483 s on 8 vCPUs (AMD EPYC).", "r²SCAN+rVV10 climbing elastic band in our DFT code, with a search for lower electronic states at its top, 2 runs (49 atoms): 678 to 917 s each on 16 vCPUs (AMD EPYC).", "single points in our DFT code, with searches for lower electronic states, by r²SCAN+rVV10, rev-vdW-DF2, RPBE, 5 runs (1 to 49 atoms): 38 to 420 s each on 16 vCPUs (AMD EPYC, Intel Xeon 6975P-C).", "HSE06+rVV10 single point in our DFT code, started from r²SCAN+rVV10's, with searches for lower electronic states, 4 runs (1 to 49 atoms): 14 to 34 s each on one H200.", "single points in our DFT code, with searches for lower electronic states, by r²SCAN+rVV10 (48 atoms): 39 s on 16 vCPUs (AMD EPYC).", "r²SCAN+rVV10 relaxation of the solid metal in our DFT code (2 atoms): 13 s on 8 vCPUs (AMD EPYC)."]}